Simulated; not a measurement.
{"formula": "La2IrAgAu", "space_group": "P4/nmm", "property": "electric field gradients and quadrupole couplings", "method": {"name": "r²SCAN", "program": "dft", "known_error": "These runs use's own PAW data, which differ from the ground state's."}, "notes": ["The gradients are for atoms at rest. Vzz is the tensor's principal value of largest size. A coupling is the size of eQVzz/h, for the isotope's tabulated quadrupole moment Q (Stone, IAEA, INDC(NDS)-0833, 2021). A site's number counts its element's sites in the structure's order.", "Spin–orbit coupling is left out, which can move the gradients at and beside Ir and Au. In our tests it moved some heavy elements' by next to nothing, and Bi's in Bi₂Se₃ by over half."], "caution": "Some of these results are doubtful; see the notes after them.", "structure": {"origin_choice": 2, "cell": {"a": 4.267, "c": 13.835}, "sites": [["La", "2c", 0.25, 0.25, 0.198], ["La", "2c", 0.25, 0.25, 0.6057], ["Ir", "2c", 0.25, 0.25, 0.3892], ["Ag", "2a", 0.75, 0.25, 0], ["Au", "2c", 0.25, 0.25, 0.8588]], "relaxed_in": "r²SCAN", "starting_structure": "a calculated one from the Alexandria database"}, "values": {"sites": {"La1": {"Vzz_1e21_V_per_m2": 4.98, "asymmetry": 0.0, "isotope": "139La", "quadrupole_coupling_size_MHz": 24.8, "highest_NQR_line_MHz": 5.31}, "La2": {"Vzz_1e21_V_per_m2": 2.09, "asymmetry": 0.0, "isotope": "139La", "quadrupole_coupling_size_MHz": 10.4, "highest_NQR_line_MHz": 2.23}, "Ir": {"Vzz_1e21_V_per_m2": 17.3, "asymmetry": 0.0, "isotope": "191Ir", "quadrupole_coupling_size_MHz": 341, "highest_NQR_line_MHz": 170}, "Ag": {"Vzz_1e21_V_per_m2": 1.24, "asymmetry": 0.0}, "Au": {"Vzz_1e21_V_per_m2": -19.7, "asymmetry": 0.0, "Vzz_axis": "along c", "isotope": "197Au", "quadrupole_coupling_size_MHz": 260, "highest_NQR_line_MHz": 130}}}, "ground_state": {"method": "r²SCAN", "program": "dft", "energy_above_hull_meV_per_atom": 46, "magnetic_order": "none"}, "notes_on_the_results": {"notes": ["By Löwdin's projections in the DFT code, Au's d orbitals hold 9.64 electrons, and dxy + dx²−y² − (dxz + dyz)/2 − dz² is −0.04, with z along the axis of Vzz. These counts move charge from anions to cations, so they compare only between sites with like neighbours, and to about 0.03 electron. A positive imbalance makes Vzz more positive, but uneven p orbitals, which aren't counted, often outweigh it.", "The gradient at Au is less sure than the known error says. Those of linear gold(I) were 11 to 38% too small, and those of square-planar gold(III) up to 1.9 mm/s off, most of all where the measured one is near zero.", "The gradient at Ir is less sure than the known error says.", "At La1, La2, Ir and Ag, a coarser mesh of k-points may change the gradient by up to a quarter, or by 0.04 × 10²¹ V/m² where it is small."]}, "run_times": {"this_property": ["r²SCAN single point with electric field gradients (10 atoms, 1,568 k-points): 4.8 min on 4 vCPUs (Intel Xeon).", "r²SCAN single point with electric field gradients on a coarser k-mesh as a check (10 atoms, 726 k-points): 2.2 min on 4 vCPUs (Intel Xeon).", "r²SCAN single point (10 atoms, 384 k-points): 30 s on 4 vCPUs (AMD EPYC).", "Together these used 30 vCPU-minutes."]}}